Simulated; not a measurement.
{"material": "amorphous Ti₀.₇Al₀.₃O₁.₃₅N₀.₃₄ on GaN", "family": "amorphous insulators on GaN and silicon carbide", "design": {"channel": "GaN", "host": "Ti", "guest": "Al", "share": 0.3, "nitrogen": 0.2}, "what": "one periodic stack of amorphous Ti₀.₇Al₀.₃O₁.₃₅N₀.₃₄ and GaN(0001), with two interfaces", "formula": "Al13Ga120Ti31H18N137O65", "method": "Quenched from the melt with the learned potential PET-MAD, and partly relaxed in r²SCAN with the channel's inner planes held. The barriers use this stack's line-up, HSE06 edges for the channel, and dielectric-dependent PBE0 edges for the vibrating glass. The channel is two mirrored halves, whose backs are capped with hydrogen and face each other across a gap.", "check_against_measurements": {"summary": "Barriers for holes were compared with 18 photoemission values from three groups, mostly of simple oxides on GaN. A change of insulator within one group's values was 0.63 eV off, against 1.03 eV for predicting no change, but among the metal oxides alone it was hardly better than predicting no change. Barriers for electrons failed the same check (1.6 eV off, no better than no change), and oxynitrides, the interface's own dipole and the other properties are unchecked.", "properties": {"barrier for holes": {"bar": "missed, with an error in a change of 0.63 eV, where 0.5 was allowed and predicting no change gives 1.03", "least_change_taken_as_resolved": "0.65 eV"}}, "failed": {"barrier for electrons": "an error in a change of 1.63 eV, against a bar of 0.50 and 1.60 for predicting no change"}}, "known_limit": "Against 12 measured cases on GaN and SiC, ten of this method's conduction edges were within about 0.8 eV, as often high as low. MgO's was about 3 eV too low, and that of an oxide of Al and Ti 1.5 eV too high. So a change in the barrier for electrons between insulators was no better than predicting none.", "caveats": ["By our own rule, a cell is partly crystallised if its cations' strongest Bragg peak is over half a perfect crystal's. Glassy ones have 0.15 to 0.4 of it, and some lie between.", "The hybrid's gaps of these glasses can miss those of real films by about 2 eV either way. Silica's is 9.9 eV against a measured 8.9 (Afanas'ev and Stesmans, 2000), and MgO's barriers on GaN are 2.3 eV for holes and 0.1 for electrons, against a measured 1.2 and 2.8 (Supardan and colleagues, 2019)."], "why_null": "On GaN, this method put the conduction edge about 3 eV too low for MgO, and 1.5 eV too high for an oxide of Al and Ti, so it gives no barrier for electrons for insulators like those.", "against_photoemission": "This very pair wasn't compared. In the check's TiO₂ on GaN, the insulator's conduction edge over the channel's valence edge is 0.53 eV above one group's measured value, and the barrier for holes is 0.34 eV above one group's measured value. Nitrogen moves the valence edge, and this design may miss by another amount.", "quench_ps": 13.8, "partly_crystallised": false, "strongest_bragg_peak_of_the_cations": 0.48, "barriers_ev": {"electrons": null, "holes": 0.077}, "r2scan_gap_at_one_k_point_ev": 1.54, "largest_force_left_ev_angstrom": 0.088, "structure_from_learned_potential": {"lattice_angstrom": [[9.567, 5.524, 0.0], [-9.567, 5.524, 0.0], [0.0, 0.0, 45.988]], "sites_fractional": [["Ga", 0.9963, 0.4985, 0.6128], ["Ga", 0.1637, 0.8301, 0.608], ["Ga", 0.9986, 0.9978, 0.6085], ["Ga", 0.1642, 0.3293, 0.6095], ["Ga", 0.3293, 0.6638, 0.6095], ["Ga", 0.3326, 0.1664, 0.6109], ["Ga", 0.4985, 0.5009, 0.6091], ["Ga", 0.6687, 0.8325, 0.6105], ["Ga", 0.4973, 0.0003, 0.6114], ["Ga", 0.6651, 0.3378, 0.6105], ["Ga", 0.8342, 0.6646, 0.6095], ["Ga", 0.8317, 0.1603, 0.6104], ["N", 0.1628, 0.6618, 0.5957], ["N", 0.3331, 0.9999, 0.5962], ["N", 0.1666, 0.1644, 0.5954], ["N", 0.3307, 0.4982, 0.596], ["N", 0.4991, 0.8333, 0.5978], ["N", 0.4976, 0.3332, 0.5961], ["N", 0.666, 0.6651, 0.5957], ["N", 0.832, 0.9972, 0.5949], ["N", 0.6655, 0.1681, 0.598], ["N", 0.833, 0.4976, 0.5958], ["N", 0.9985, 0.8316, 0.5948], ["N", 0.9965, 0.3313, 0.5977], ["Ga", 0.1656, 0.6653, 0.5536], ["Ga", 0.3337, 0.0005, 0.5537], ["Ga", 0.167, 0.1663, 0.5534], ["Ga", 0.3331, 0.4997, 0.5535], ["Ga", 0.5002, 0.8336, 0.5543], ["Ga", 0.4997, 0.3332, 0.5537], ["Ga", 0.6669, 0.6667, 0.5535], ["Ga", 0.8331, 0.9995, 0.5532], ["Ga", 0.6666, 0.1671, 0.5545], ["Ga", 0.8337, 0.4997, 0.5538], ["Ga", 0.9996, 0.8331, 0.553], ["Ga", 0.9993, 0.3335, 0.5544], ["N", 0.0, 0.5, 0.5397], ["N", 0.1667, 0.8333, 0.5397], ["N", 0.0, 0.0, 0.5397], ["N", 0.1667, 0.3333, 0.5397], ["N", 0.3333, 0.6667, 0.5397], ["N", 0.3333, 0.1667, 0.5397], ["N", 0.5, 0.5, 0.5397], ["N", 0.6667, 0.8333, 0.5397], ["N", 0.5, 0.0, 0.5397], ["N", 0.6667, 0.3333, 0.5397], ["N", 0.8333, 0.6667, 0.5397], ["N", 0.8333, 0.1667, 0.5397], ["Ga", 0.0, 0.5, 0.4972], ["Ga", 0.1667, 0.8333, 0.4972], ["Ga", 0.0, 0.0, 0.4972], ["Ga", 0.1667, 0.3333, 0.4972], ["Ga", 0.3333, 0.6667, 0.4972], ["Ga", 0.3333, 0.1667, 0.4972], ["Ga", 0.5, 0.5, 0.4972], ["Ga", 0.6667, 0.8333, 0.4972], ["Ga", 0.5, 0.0, 0.4972], ["Ga", 0.6667, 0.3333, 0.4972], ["Ga", 0.8333, 0.6667, 0.4972], ["Ga", 0.8333, 0.1667, 0.4972], ["N", 0.1667, 0.6667, 0.4832], ["N", 0.3333, 1.0, 0.4832], ["N", 0.1667, 0.1667, 0.4832], ["N", 0.3333, 0.5, 0.4832], ["N", 0.5, 0.8333, 0.4832], ["N", 0.5, 0.3333, 0.4832], ["N", 0.6667, 0.6667, 0.4832], ["N", 0.8333, 1.0, 0.4832], ["N", 0.6667, 0.1667, 0.4832], ["N", 0.8333, 0.5, 0.4832], ["N", 0.0, 0.8333, 0.4832], ["N", 1.0, 0.3333, 0.4832], ["Ga", 0.1667, 0.6667, 0.4407], ["Ga", 0.3333, 1.0, 0.4407], ["Ga", 0.1667, 0.1667, 0.4407], ["Ga", 0.3333, 0.5, 0.4407], ["Ga", 0.5, 0.8333, 0.4407], ["Ga", 0.5, 0.3333, 0.4407], ["Ga", 0.6667, 0.6667, 0.4407], ["Ga", 0.8333, 1.0, 0.4407], ["Ga", 0.6667, 0.1667, 0.4407], ["Ga", 0.8333, 0.5, 0.4407], ["Ga", 0.0, 0.8333, 0.4407], ["Ga", 1.0, 0.3333, 0.4407], ["N", 0.0, 0.5, 0.4268], ["N", 0.1667, 0.8333, 0.4268], ["N", 0.0, 0.0, 0.4268], ["N", 0.1667, 0.3333, 0.4268], ["N", 0.3333, 0.6667, 0.4268], ["N", 0.3333, 0.1667, 0.4268], ["N", 0.5, 0.5, 0.4268], ["N", 0.6667, 0.8333, 0.4268], ["N", 0.5, 0.0, 0.4268], ["N", 0.6667, 0.3333, 0.4268], ["N", 0.8333, 0.6667, 0.4268], ["N", 0.8333, 0.1667, 0.4268], ["Ga", 0.0, 0.5, 0.3842], ["Ga", 0.1667, 0.8333, 0.3842], ["Ga", 0.0, 0.0, 0.3842], ["Ga", 0.1667, 0.3333, 0.3842], ["Ga", 0.3333, 0.6667, 0.3842], ["Ga", 0.3333, 0.1667, 0.3842], ["Ga", 0.5, 0.5, 0.3842], ["Ga", 0.6667, 0.8333, 0.3842], ["Ga", 0.5, 0.0, 0.3842], ["Ga", 0.6667, 0.3333, 0.3842], ["Ga", 0.8333, 0.6667, 0.3842], ["Ga", 0.8333, 0.1667, 0.3842], ["N", 0.1667, 0.6667, 0.3703], ["N", 0.3333, 1.0, 0.3703], ["N", 0.1667, 0.1667, 0.3703], ["N", 0.3333, 0.5, 0.3703], ["N", 0.5, 0.8333, 0.3703], ["N", 0.5, 0.3333, 0.3703], ["N", 0.6667, 0.6667, 0.3703], ["N", 0.8333, 1.0, 0.3703], ["N", 0.6667, 0.1667, 0.3703], ["N", 0.8333, 0.5, 0.3703], ["N", 0.0, 0.8333, 0.3703], ["N", 1.0, 0.3333, 0.3703], ["H", 0.3333, 1.0, 0.3481], ["H", 0.1667, 0.1667, 0.3481], ["H", 0.3333, 0.5, 0.3481], ["H", 0.5, 0.8333, 0.3481], ["H", 0.6667, 0.6667, 0.3481], ["H", 0.6667, 0.1667, 0.3481], ["H", 0.8333, 0.5, 0.3481], ["H", 0.0, 0.8333, 0.3481], ["H", 1.0, 0.3333, 0.3481], ["Ga", 0.9935, 0.4971, 0.0004], ["Ga", 0.1656, 0.8345, 0.0008], ["Ga", 0.0004, 0.0027, 0.0006], ["Ga", 0.1649, 0.3343, 0.002], ["Ga", 0.3269, 0.6652, 0.0012], ["Ga", 0.333, 0.1709, 0.0004], ["Ga", 0.498, 0.5028, 0.0015], ["Ga", 0.6664, 0.8377, 0.9998], ["Ga", 0.4965, 0.996, 0.9982], ["Ga", 0.6627, 0.3367, 0.9991], ["Ga", 0.835, 0.6689, 0.0009], ["Ga", 0.8331, 0.1672, 0.0001], ["N", 0.1608, 0.6652, 0.0144], ["N", 0.3333, 0.0021, 0.0135], ["N", 0.1666, 0.1697, 0.0148], ["N", 0.3302, 0.501, 0.0148], ["N", 0.4958, 0.8308, 0.0137], ["N", 0.4983, 0.3363, 0.0148], ["N", 0.6672, 0.6702, 0.0132], ["N", 0.8331, 0.0024, 0.0146], ["N", 0.6638, 0.1667, 0.0117], ["N", 0.8305, 0.4996, 0.0146], ["N", 0.0003, 0.8358, 0.0147], ["N", 0.9977, 0.3339, 0.0145], ["Ga", 0.1657, 0.6664, 0.0567], ["Ga", 0.3337, 0.0004, 0.0561], ["Ga", 0.1668, 0.1668, 0.0569], ["Ga", 0.333, 0.5001, 0.057], ["Ga", 0.4997, 0.8334, 0.0563], ["Ga", 0.5, 0.3335, 0.0567], ["Ga", 0.6672, 0.6676, 0.0563], ["Ga", 0.8337, 0.0005, 0.0566], ["Ga", 0.6661, 0.1667, 0.0555], ["Ga", 0.833, 0.4998, 0.0566], ["Ga", 0.0003, 0.8337, 0.0568], ["Ga", 0.9995, 0.3334, 0.0568], ["N", 0.0, 0.5, 0.0704], ["N", 0.1667, 0.8333, 0.0704], ["N", 0.0, 0.0, 0.0704], ["N", 0.1667, 0.3333, 0.0704], ["N", 0.3333, 0.6667, 0.0704], ["N", 0.3333, 0.1667, 0.0704], ["N", 0.5, 0.5, 0.0704], ["N", 0.6667, 0.8333, 0.0704], ["N", 0.5, 0.0, 0.0704], ["N", 0.6667, 0.3333, 0.0704], ["N", 0.8333, 0.6667, 0.0704], ["N", 0.8333, 0.1667, 0.0704], ["Ga", 0.0, 0.5, 0.1129], ["Ga", 0.1667, 0.8333, 0.1129], ["Ga", 0.0, 0.0, 0.1129], ["Ga", 0.1667, 0.3333, 0.1129], ["Ga", 0.3333, 0.6667, 0.1129], ["Ga", 0.3333, 0.1667, 0.1129], ["Ga", 0.5, 0.5, 0.1129], ["Ga", 0.6667, 0.8333, 0.1129], ["Ga", 0.5, 0.0, 0.1129], ["Ga", 0.6667, 0.3333, 0.1129], ["Ga", 0.8333, 0.6667, 0.1129], ["Ga", 0.8333, 0.1667, 0.1129], ["N", 0.1667, 0.6667, 0.1269], ["N", 0.3333, 1.0, 0.1269], ["N", 0.1667, 0.1667, 0.1269], ["N", 0.3333, 0.5, 0.1269], ["N", 0.5, 0.8333, 0.1269], ["N", 0.5, 0.3333, 0.1269], ["N", 0.6667, 0.6667, 0.1269], ["N", 0.8333, 1.0, 0.1269], ["N", 0.6667, 0.1667, 0.1269], ["N", 0.8333, 0.5, 0.1269], ["N", 0.0, 0.8333, 0.1269], ["N", 1.0, 0.3333, 0.1269], ["Ga", 0.1667, 0.6667, 0.1694], ["Ga", 0.3333, 1.0, 0.1694], ["Ga", 0.1667, 0.1667, 0.1694], ["Ga", 0.3333, 0.5, 0.1694], ["Ga", 0.5, 0.8333, 0.1694], ["Ga", 0.5, 0.3333, 0.1694], ["Ga", 0.6667, 0.6667, 0.1694], ["Ga", 0.8333, 1.0, 0.1694], ["Ga", 0.6667, 0.1667, 0.1694], ["Ga", 0.8333, 0.5, 0.1694], ["Ga", 0.0, 0.8333, 0.1694], ["Ga", 1.0, 0.3333, 0.1694], ["N", 0.0, 0.5, 0.1833], ["N", 0.1667, 0.8333, 0.1833], ["N", 0.0, 0.0, 0.1833], ["N", 0.1667, 0.3333, 0.1833], ["N", 0.3333, 0.6667, 0.1833], ["N", 0.3333, 0.1667, 0.1833], ["N", 0.5, 0.5, 0.1833], ["N", 0.6667, 0.8333, 0.1833], ["N", 0.5, 0.0, 0.1833], ["N", 0.6667, 0.3333, 0.1833], ["N", 0.8333, 0.6667, 0.1833], ["N", 0.8333, 0.1667, 0.1833], ["Ga", 0.0, 0.5, 0.2259], ["Ga", 0.1667, 0.8333, 0.2259], ["Ga", 0.0, 0.0, 0.2259], ["Ga", 0.1667, 0.3333, 0.2259], ["Ga", 0.3333, 0.6667, 0.2259], ["Ga", 0.3333, 0.1667, 0.2259], ["Ga", 0.5, 0.5, 0.2259], ["Ga", 0.6667, 0.8333, 0.2259], ["Ga", 0.5, 0.0, 0.2259], ["Ga", 0.6667, 0.3333, 0.2259], ["Ga", 0.8333, 0.6667, 0.2259], ["Ga", 0.8333, 0.1667, 0.2259], ["N", 0.1667, 0.6667, 0.2398], ["N", 0.3333, 1.0, 0.2398], ["N", 0.1667, 0.1667, 0.2398], ["N", 0.3333, 0.5, 0.2398], ["N", 0.5, 0.8333, 0.2398], ["N", 0.5, 0.3333, 0.2398], ["N", 0.6667, 0.6667, 0.2398], ["N", 0.8333, 1.0, 0.2398], ["N", 0.6667, 0.1667, 0.2398], ["N", 0.8333, 0.5, 0.2398], ["N", 0.0, 0.8333, 0.2398], ["N", 1.0, 0.3333, 0.2398], ["H", 0.3333, 1.0, 0.262], ["H", 0.1667, 0.1667, 0.262], ["H", 0.3333, 0.5, 0.262], ["H", 0.5, 0.8333, 0.262], ["H", 0.6667, 0.6667, 0.262], ["H", 0.6667, 0.1667, 0.262], ["H", 0.8333, 0.5, 0.262], ["H", 0.0, 0.8333, 0.262], ["H", 1.0, 0.3333, 0.262], ["Al", 0.4811, 0.1033, 0.8838], ["Al", 0.9992, 0.6368, 0.8262], ["O", 0.3471, 0.089, 0.8605], ["O", 0.0618, 0.7845, 0.7642], ["O", 0.4766, 0.2025, 0.914], ["N", 0.0295, 0.9974, 0.7676], ["N", 0.2692, 0.5861, 0.7586], ["O", 0.3236, 0.906, 0.7718], ["O", 0.1558, 0.3371, 0.9599], ["O", 0.9562, 0.7694, 0.8173], ["Ti", 0.7132, 0.7063, 0.8953], ["Ti", 0.4827, 0.3507, 0.9354], ["O", 0.0749, 0.6297, 0.8625], ["Ti", 0.3655, 0.5461, 0.9348], ["N", 0.322, 0.3403, 0.6931], ["O", 0.6518, 0.5485, 0.695], ["Ti", 0.7903, 0.5125, 0.9375], ["O", 0.2873, 0.6376, 0.9607], ["O", 0.6837, 0.9767, 0.6986], ["O", 0.834, 0.4489, 0.8966], ["O", 0.8378, 0.0477, 0.7495], ["Al", 0.5054, 0.0287, 0.7752], ["O", 0.4282, 0.9531, 0.9059], ["N", 0.1768, 0.9991, 0.9195], ["O", 0.0445, 0.5664, 0.7461], ["O", 0.4947, 0.0118, 0.6529], ["O", 0.5771, 0.9218, 0.7825], ["Ti", 0.3701, 0.2988, 0.7305], ["O", 0.8451, 0.6941, 0.8704], ["O", 0.871, 0.1855, 0.9594], ["N", 0.9834, 0.4822, 0.9578], ["Ti", 0.164, 0.6593, 0.6719], ["O", 0.001, 0.6909, 0.6957], ["O", 0.729, 0.2389, 0.686], ["O", 0.4706, 0.3681, 0.835], ["N", 0.9853, 0.5136, 0.6544], ["O", 0.6122, 0.1015, 0.7432], ["Al", 0.1337, 0.5066, 0.8723], ["O", 0.1676, 0.9913, 0.6908], ["N", 0.0107, 0.0047, 0.9599], ["Ti", 0.2036, 0.9979, 0.7744], ["Ti", 0.9962, 0.8333, 0.6695], ["O", 0.4722, 0.6163, 0.804], ["O", 0.4841, 0.7138, 0.9197], ["O", 0.9795, 0.3309, 0.8668], ["O", 0.7999, 0.0999, 0.6491], ["Ti", 0.3557, 0.4495, 0.832], ["O", 0.2909, 0.8217, 0.6948], ["O", 0.1324, 0.6449, 0.8053], ["Ti", 0.6094, 0.6135, 0.7294], ["O", 0.4822, 0.6342, 0.6998], ["O", 0.6838, 0.8211, 0.6502], ["N", 0.8372, 0.6674, 0.6507], ["Ti", 0.3022, 0.9619, 0.6728], ["N", 0.8449, 0.8395, 0.918], ["O", 0.1818, 0.2364, 0.8531], ["Ti", 0.8237, 0.9845, 0.9352], ["O", 0.2842, 0.5232, 0.8578], ["Ti", 0.1958, 0.7015, 0.7699], ["Al", 0.9444, 0.6268, 0.8845], ["Al", 0.1953, 0.0826, 0.8463], ["O", 0.2992, 0.6356, 0.65], ["O", 0.7031, 0.0052, 0.9128], ["Al", 0.6009, 0.7795, 0.79], ["O", 0.4698, 0.5092, 0.9617], ["O", 0.0127, 0.1749, 0.9125], ["N", 0.3366, 0.1847, 0.959], ["Ti", 0.4803, 0.2104, 0.83], ["O", 0.1675, 0.2988, 0.7431], ["N", 0.8034, 0.4599, 0.7181], ["Ti", 0.9116, 0.8167, 0.7783], ["Ti", 0.4876, 0.3371, 0.673], ["O", 0.675, 0.8855, 0.9613], ["O", 0.6174, 0.7672, 0.7504], ["O", 0.866, 0.6788, 0.961], ["N", 0.4738, 0.4682, 0.7505], ["N", 0.6568, 0.3803, 0.9594], ["Ti", 0.1734, 0.1713, 0.671], ["Al", 0.018, 0.1247, 0.7405], ["O", 0.93, 0.3068, 0.7335], ["Ti", 0.9294, 0.6308, 0.7323], ["Al", 0.6564, 0.0738, 0.6706], ["Ti", 0.8552, 0.9885, 0.6754], ["O", 0.7688, 0.8252, 0.8039], ["O", 0.6871, 0.787, 0.863], ["Ti", 0.1281, 0.6364, 0.9414], ["O", 0.0145, 0.6953, 0.9183], ["N", 0.1614, 0.8219, 0.6494], ["Al", 0.681, 0.6742, 0.6668], ["O", 0.5019, 0.5196, 0.6504], ["O", 0.0075, 0.1121, 0.7007], ["Ti", 0.8507, 0.8561, 0.8427], ["O", 0.5337, 0.1684, 0.7969], ["O", 0.8633, 0.0458, 0.846], ["N", 0.3433, 0.1742, 0.6528], ["O", 0.3477, 0.3834, 0.9167], ["Ti", 0.6671, 0.958, 0.7396], ["O", 0.4694, 0.9687, 0.9584], ["O", 0.8482, 0.4704, 0.8336], ["O", 0.0288, 0.9747, 0.8606], ["Ti", 0.7579, 0.275, 0.7235], ["Ti", 0.804, 0.3435, 0.8614], ["Ti", 0.1558, 0.1383, 0.9368], ["Al", 0.3583, 0.5034, 0.7748], ["Ti", 0.1248, 0.4477, 0.7344], ["O", 0.497, 0.2684, 0.7082], ["Ti", 0.8302, 0.5033, 0.6734], ["O", 0.151, 0.514, 0.9127], ["O", 0.6499, 0.5283, 0.9161], ["O", 0.6589, 0.3774, 0.6507], ["Ti", 0.3424, 0.029, 0.9362], ["Ti", 0.0037, 0.1623, 0.8672], ["O", 0.8358, 0.8264, 0.6922], ["Al", 0.5347, 0.9006, 0.9287], ["O", 0.1643, 0.8222, 0.96], ["O", 0.2564, 0.0783, 0.8111], ["N", 0.9996, 0.9976, 0.6501], ["O", 0.2554, 0.3761, 0.8012], ["Al", 0.0048, 0.8424, 0.9384], ["O", 0.3045, 0.1343, 0.75], ["O", 0.187, 0.5186, 0.6974], ["N", 0.6199, 0.2097, 0.858], ["Ti", 0.0127, 0.3226, 0.9389], ["O", 0.1714, 0.3116, 0.6492], ["O", 0.797, 0.6778, 0.75], ["Ti", 0.345, 0.5176, 0.6773]]}, "structure_after_r2scan": {"lattice_angstrom": [[9.567, 5.524, 0.0], [-9.567, 5.524, 0.0], [0.0, 0.0, 45.988]], "sites_fractional": [["Ga", 0.9967, 0.4977, 0.6136], ["Ga", 0.165, 0.8297, 0.6087], ["Ga", 0.9994, 0.9969, 0.6089], ["Ga", 0.1647, 0.3282, 0.6091], ["Ga", 0.3306, 0.6631, 0.6095], ["Ga", 0.3328, 0.1652, 0.6107], ["Ga", 0.5007, 0.5009, 0.6087], ["Ga", 0.6701, 0.8318, 0.6105], ["Ga", 0.4991, 0.0012, 0.6122], ["Ga", 0.667, 0.3374, 0.6105], ["Ga", 0.8346, 0.6639, 0.61], ["Ga", 0.8318, 0.1594, 0.6102], ["N", 0.1636, 0.661, 0.5961], ["N", 0.3345, 0.9987, 0.5964], ["N", 0.167, 0.1634, 0.5952], ["N", 0.3319, 0.4976, 0.596], ["N", 0.5004, 0.8335, 0.5981], ["N", 0.4991, 0.3328, 0.5961], ["N", 0.6675, 0.6652, 0.5955], ["N", 0.8332, 0.9969, 0.5949], ["N", 0.6663, 0.1675, 0.5978], ["N", 0.8345, 0.4977, 0.596], ["N", 0.9997, 0.8308, 0.5951], ["N", 0.9971, 0.3311, 0.5978], ["Ga", 0.1654, 0.6652, 0.5539], ["Ga", 0.3338, 0.0001, 0.554], ["Ga", 0.1669, 0.166, 0.5534], ["Ga", 0.3332, 0.4997, 0.5535], ["Ga", 0.5004, 0.8339, 0.5546], ["Ga", 0.4999, 0.3331, 0.5537], ["Ga", 0.6674, 0.6669, 0.5535], ["Ga", 0.8335, 0.9995, 0.5533], ["Ga", 0.6665, 0.1669, 0.5545], ["Ga", 0.8341, 0.4999, 0.554], ["Ga", 0.9997, 0.833, 0.5533], ["Ga", 0.9993, 0.3337, 0.5545], ["N", 0.0, 0.5, 0.5397], ["N", 0.1667, 0.8333, 0.5397], ["N", 0.0, 0.0, 0.5397], ["N", 0.1667, 0.3333, 0.5397], ["N", 0.3333, 0.6667, 0.5397], ["N", 0.3333, 0.1667, 0.5397], ["N", 0.5, 0.5, 0.5397], ["N", 0.6667, 0.8333, 0.5397], ["N", 0.5, 0.0, 0.5397], ["N", 0.6667, 0.3333, 0.5397], ["N", 0.8333, 0.6667, 0.5397], ["N", 0.8333, 0.1667, 0.5397], ["Ga", 0.0, 0.5, 0.4972], ["Ga", 0.1667, 0.8333, 0.4972], ["Ga", 0.0, 0.0, 0.4972], ["Ga", 0.1667, 0.3333, 0.4972], ["Ga", 0.3333, 0.6667, 0.4972], ["Ga", 0.3333, 0.1667, 0.4972], ["Ga", 0.5, 0.5, 0.4972], ["Ga", 0.6667, 0.8333, 0.4972], ["Ga", 0.5, 0.0, 0.4972], ["Ga", 0.6667, 0.3333, 0.4972], ["Ga", 0.8333, 0.6667, 0.4972], ["Ga", 0.8333, 0.1667, 0.4972], ["N", 0.1667, 0.6667, 0.4832], ["N", 0.3333, 1.0, 0.4832], ["N", 0.1667, 0.1667, 0.4832], ["N", 0.3333, 0.5, 0.4832], ["N", 0.5, 0.8333, 0.4832], ["N", 0.5, 0.3333, 0.4832], ["N", 0.6667, 0.6667, 0.4832], ["N", 0.8333, 1.0, 0.4832], ["N", 0.6667, 0.1667, 0.4832], ["N", 0.8333, 0.5, 0.4832], ["N", 0.0, 0.8333, 0.4832], ["N", 1.0, 0.3333, 0.4832], ["Ga", 0.1667, 0.6667, 0.4407], ["Ga", 0.3333, 1.0, 0.4407], ["Ga", 0.1667, 0.1667, 0.4407], ["Ga", 0.3333, 0.5, 0.4407], ["Ga", 0.5, 0.8333, 0.4407], ["Ga", 0.5, 0.3333, 0.4407], ["Ga", 0.6667, 0.6667, 0.4407], ["Ga", 0.8333, 1.0, 0.4407], ["Ga", 0.6667, 0.1667, 0.4407], ["Ga", 0.8333, 0.5, 0.4407], ["Ga", 0.0, 0.8333, 0.4407], ["Ga", 1.0, 0.3333, 0.4407], ["N", 0.0, 0.5, 0.4268], ["N", 0.1667, 0.8333, 0.4268], ["N", 0.0, 0.0, 0.4268], ["N", 0.1667, 0.3333, 0.4268], ["N", 0.3333, 0.6667, 0.4268], ["N", 0.3333, 0.1667, 0.4268], ["N", 0.5, 0.5, 0.4268], ["N", 0.6667, 0.8333, 0.4268], ["N", 0.5, 0.0, 0.4268], ["N", 0.6667, 0.3333, 0.4268], ["N", 0.8333, 0.6667, 0.4268], ["N", 0.8333, 0.1667, 0.4268], ["Ga", 0.0, 0.5, 0.3842], ["Ga", 0.1667, 0.8333, 0.3842], ["Ga", 0.0, 0.0, 0.3842], ["Ga", 0.1667, 0.3333, 0.3842], ["Ga", 0.3333, 0.6667, 0.3842], ["Ga", 0.3333, 0.1667, 0.3842], ["Ga", 0.5, 0.5, 0.3842], ["Ga", 0.6667, 0.8333, 0.3842], ["Ga", 0.5, 0.0, 0.3842], ["Ga", 0.6667, 0.3333, 0.3842], ["Ga", 0.8333, 0.6667, 0.3842], ["Ga", 0.8333, 0.1667, 0.3842], ["N", 0.1667, 0.6667, 0.3703], ["N", 0.3333, 1.0, 0.3703], ["N", 0.1667, 0.1667, 0.3703], ["N", 0.3333, 0.5, 0.3703], ["N", 0.5, 0.8333, 0.3703], ["N", 0.5, 0.3333, 0.3703], ["N", 0.6667, 0.6667, 0.3703], ["N", 0.8333, 1.0, 0.3703], ["N", 0.6667, 0.1667, 0.3703], ["N", 0.8333, 0.5, 0.3703], ["N", 0.0, 0.8333, 0.3703], ["N", 1.0, 0.3333, 0.3703], ["H", 0.3333, 1.0, 0.3481], ["H", 0.1667, 0.1667, 0.3481], ["H", 0.3333, 0.5, 0.3481], ["H", 0.5, 0.8333, 0.3481], ["H", 0.6667, 0.6667, 0.3481], ["H", 0.6667, 0.1667, 0.3481], ["H", 0.8333, 0.5, 0.3481], ["H", 0.0, 0.8333, 0.3481], ["H", 1.0, 0.3333, 0.3481], ["Ga", 0.9959, 0.4978, 0.9999], ["Ga", 0.1679, 0.8348, 0.0007], ["Ga", 0.0027, 0.0032, 0.0003], ["Ga", 0.1678, 0.3356, 0.0017], ["Ga", 0.3298, 0.6661, 0.0008], ["Ga", 0.3359, 0.172, 0.9998], ["Ga", 0.5006, 0.504, 0.001], ["Ga", 0.668, 0.8396, 0.999], ["Ga", 0.4987, 0.9974, 0.9987], ["Ga", 0.6654, 0.3381, 0.9986], ["Ga", 0.8376, 0.6702, 0.0004], ["Ga", 0.8359, 0.1682, 0.9998], ["N", 0.1634, 0.6656, 0.0142], ["N", 0.3351, 0.0031, 0.0135], ["N", 0.1692, 0.1706, 0.0145], ["N", 0.3329, 0.5022, 0.0146], ["N", 0.4981, 0.8318, 0.0137], ["N", 0.5009, 0.3376, 0.0145], ["N", 0.6698, 0.6723, 0.0127], ["N", 0.835, 0.003, 0.0142], ["N", 0.6669, 0.1683, 0.0118], ["N", 0.833, 0.501, 0.0143], ["N", 0.0028, 0.8365, 0.0146], ["N", 0.0004, 0.3348, 0.0143], ["Ga", 0.1659, 0.6663, 0.0565], ["Ga", 0.3337, 0.0006, 0.0561], ["Ga", 0.1672, 0.167, 0.0566], ["Ga", 0.3333, 0.5003, 0.0569], ["Ga", 0.5, 0.8333, 0.0562], ["Ga", 0.5002, 0.3336, 0.0565], ["Ga", 0.6675, 0.668, 0.056], ["Ga", 0.8337, 0.0004, 0.0564], ["Ga", 0.6666, 0.1671, 0.0555], ["Ga", 0.8332, 0.5, 0.0564], ["Ga", 0.0005, 0.8338, 0.0566], ["Ga", 0.9999, 0.3336, 0.0567], ["N", 0.0, 0.5, 0.0704], ["N", 0.1667, 0.8333, 0.0704], ["N", 0.0, 0.0, 0.0704], ["N", 0.1667, 0.3333, 0.0704], ["N", 0.3333, 0.6667, 0.0704], ["N", 0.3333, 0.1667, 0.0704], ["N", 0.5, 0.5, 0.0704], ["N", 0.6667, 0.8333, 0.0704], ["N", 0.5, 0.0, 0.0704], ["N", 0.6667, 0.3333, 0.0704], ["N", 0.8333, 0.6667, 0.0704], ["N", 0.8333, 0.1667, 0.0704], ["Ga", 0.0, 0.5, 0.1129], ["Ga", 0.1667, 0.8333, 0.1129], ["Ga", 0.0, 0.0, 0.1129], ["Ga", 0.1667, 0.3333, 0.1129], ["Ga", 0.3333, 0.6667, 0.1129], ["Ga", 0.3333, 0.1667, 0.1129], ["Ga", 0.5, 0.5, 0.1129], ["Ga", 0.6667, 0.8333, 0.1129], ["Ga", 0.5, 0.0, 0.1129], ["Ga", 0.6667, 0.3333, 0.1129], ["Ga", 0.8333, 0.6667, 0.1129], ["Ga", 0.8333, 0.1667, 0.1129], ["N", 0.1667, 0.6667, 0.1269], ["N", 0.3333, 1.0, 0.1269], ["N", 0.1667, 0.1667, 0.1269], ["N", 0.3333, 0.5, 0.1269], ["N", 0.5, 0.8333, 0.1269], ["N", 0.5, 0.3333, 0.1269], ["N", 0.6667, 0.6667, 0.1269], ["N", 0.8333, 1.0, 0.1269], ["N", 0.6667, 0.1667, 0.1269], ["N", 0.8333, 0.5, 0.1269], ["N", 0.0, 0.8333, 0.1269], ["N", 1.0, 0.3333, 0.1269], ["Ga", 0.1667, 0.6667, 0.1694], ["Ga", 0.3333, 1.0, 0.1694], ["Ga", 0.1667, 0.1667, 0.1694], ["Ga", 0.3333, 0.5, 0.1694], ["Ga", 0.5, 0.8333, 0.1694], ["Ga", 0.5, 0.3333, 0.1694], ["Ga", 0.6667, 0.6667, 0.1694], ["Ga", 0.8333, 1.0, 0.1694], ["Ga", 0.6667, 0.1667, 0.1694], ["Ga", 0.8333, 0.5, 0.1694], ["Ga", 0.0, 0.8333, 0.1694], ["Ga", 1.0, 0.3333, 0.1694], ["N", 0.0, 0.5, 0.1833], ["N", 0.1667, 0.8333, 0.1833], ["N", 0.0, 0.0, 0.1833], ["N", 0.1667, 0.3333, 0.1833], ["N", 0.3333, 0.6667, 0.1833], ["N", 0.3333, 0.1667, 0.1833], ["N", 0.5, 0.5, 0.1833], ["N", 0.6667, 0.8333, 0.1833], ["N", 0.5, 0.0, 0.1833], ["N", 0.6667, 0.3333, 0.1833], ["N", 0.8333, 0.6667, 0.1833], ["N", 0.8333, 0.1667, 0.1833], ["Ga", 0.0, 0.5, 0.2259], ["Ga", 0.1667, 0.8333, 0.2259], ["Ga", 0.0, 0.0, 0.2259], ["Ga", 0.1667, 0.3333, 0.2259], ["Ga", 0.3333, 0.6667, 0.2259], ["Ga", 0.3333, 0.1667, 0.2259], ["Ga", 0.5, 0.5, 0.2259], ["Ga", 0.6667, 0.8333, 0.2259], ["Ga", 0.5, 0.0, 0.2259], ["Ga", 0.6667, 0.3333, 0.2259], ["Ga", 0.8333, 0.6667, 0.2259], ["Ga", 0.8333, 0.1667, 0.2259], ["N", 0.1667, 0.6667, 0.2398], ["N", 0.3333, 1.0, 0.2398], ["N", 0.1667, 0.1667, 0.2398], ["N", 0.3333, 0.5, 0.2398], ["N", 0.5, 0.8333, 0.2398], ["N", 0.5, 0.3333, 0.2398], ["N", 0.6667, 0.6667, 0.2398], ["N", 0.8333, 1.0, 0.2398], ["N", 0.6667, 0.1667, 0.2398], ["N", 0.8333, 0.5, 0.2398], ["N", 0.0, 0.8333, 0.2398], ["N", 1.0, 0.3333, 0.2398], ["H", 0.3333, 1.0, 0.262], ["H", 0.1667, 0.1667, 0.262], ["H", 0.3333, 0.5, 0.262], ["H", 0.5, 0.8333, 0.262], ["H", 0.6667, 0.6667, 0.262], ["H", 0.6667, 0.1667, 0.262], ["H", 0.8333, 0.5, 0.262], ["H", 0.0, 0.8333, 0.262], ["H", 1.0, 0.3333, 0.262], ["Al", 0.4942, 0.1015, 0.884], ["Al", 0.01, 0.6349, 0.8258], ["O", 0.3613, 0.0852, 0.8603], ["O", 0.0731, 0.7839, 0.7646], ["O", 0.4821, 0.2024, 0.9133], ["N", 0.0452, 0.0037, 0.7661], ["N", 0.2939, 0.59, 0.7592], ["O", 0.3383, 0.9066, 0.7711], ["O", 0.1636, 0.3395, 0.9598], ["O", 0.9679, 0.7688, 0.8177], ["Ti", 0.722, 0.7089, 0.8946], ["Ti", 0.49, 0.3524, 0.9344], ["O", 0.0831, 0.627, 0.8622], ["Ti", 0.3736, 0.5484, 0.9345], ["N", 0.3317, 0.3469, 0.6916], ["O", 0.6701, 0.5394, 0.695], ["Ti", 0.7965, 0.5114, 0.9371], ["O", 0.2951, 0.6404, 0.9604], ["O", 0.6855, 0.9793, 0.6984], ["O", 0.8437, 0.4481, 0.8964], ["O", 0.839, 0.0259, 0.748], ["Al", 0.52, 0.0283, 0.7755], ["O", 0.4393, 0.9539, 0.9067], ["N", 0.1838, 0.9982, 0.9193], ["O", 0.0733, 0.5725, 0.7447], ["O", 0.5003, 0.0202, 0.6536], ["O", 0.5867, 0.9165, 0.7823], ["Ti", 0.3721, 0.2975, 0.7301], ["O", 0.8531, 0.6924, 0.8705], ["O", 0.878, 0.1864, 0.9593], ["N", 0.9898, 0.4823, 0.9573], ["Ti", 0.1739, 0.6628, 0.6722], ["O", 0.9945, 0.6823, 0.6968], ["O", 0.7514, 0.25, 0.6877], ["O", 0.4822, 0.3643, 0.8349], ["N", 0.9865, 0.5123, 0.6556], ["O", 0.6309, 0.1018, 0.7441], ["Al", 0.1434, 0.5058, 0.8722], ["O", 0.1693, 0.9918, 0.6919], ["N", 0.0145, 0.0029, 0.9597], ["Ti", 0.2174, 0.0016, 0.7736], ["Ti", 0.988, 0.8211, 0.6702], ["O", 0.492, 0.6148, 0.805], ["O", 0.4936, 0.7145, 0.9194], ["O", 0.992, 0.3301, 0.8666], ["O", 0.7992, 0.0991, 0.6488], ["Ti", 0.3547, 0.4308, 0.8331], ["O", 0.2919, 0.819, 0.6951], ["O", 0.1431, 0.6423, 0.805], ["Ti", 0.628, 0.6101, 0.7293], ["O", 0.5224, 0.6481, 0.6966], ["O", 0.6915, 0.8202, 0.6498], ["N", 0.8382, 0.6646, 0.651], ["Ti", 0.2996, 0.9649, 0.6738], ["N", 0.8541, 0.8443, 0.9174], ["O", 0.1982, 0.2358, 0.852], ["Ti", 0.8323, 0.9877, 0.9346], ["O", 0.2914, 0.5188, 0.8574], ["Ti", 0.215, 0.704, 0.7703], ["Al", 0.953, 0.625, 0.8843], ["Al", 0.2103, 0.0802, 0.8461], ["O", 0.304, 0.6353, 0.6499], ["O", 0.7119, 0.0085, 0.9124], ["Al", 0.6154, 0.7779, 0.7909], ["O", 0.4768, 0.5093, 0.9612], ["O", 0.0207, 0.1757, 0.9125], ["N", 0.3428, 0.1849, 0.9583], ["Ti", 0.4933, 0.2076, 0.8298], ["O", 0.1931, 0.2996, 0.7413], ["N", 0.8188, 0.4469, 0.7235], ["Ti", 0.928, 0.8236, 0.7775], ["Ti", 0.4866, 0.3267, 0.672], ["O", 0.6744, 0.8883, 0.9603], ["O", 0.6223, 0.7563, 0.751], ["O", 0.8711, 0.6785, 0.9607], ["N", 0.4895, 0.4649, 0.7498], ["N", 0.6622, 0.3778, 0.9587], ["Ti", 0.1686, 0.1685, 0.671], ["Al", 0.0184, 0.1447, 0.7391], ["O", 0.9605, 0.2895, 0.7371], ["Ti", 0.9426, 0.6265, 0.7342], ["Al", 0.6625, 0.0833, 0.6715], ["Ti", 0.8535, 0.9838, 0.6744], ["O", 0.7868, 0.8302, 0.8037], ["O", 0.7006, 0.7895, 0.8623], ["Ti", 0.1348, 0.6373, 0.941], ["O", 0.0213, 0.696, 0.918], ["N", 0.1627, 0.8203, 0.65], ["Al", 0.678, 0.6703, 0.6687], ["O", 0.5083, 0.5181, 0.6496], ["O", 0.0097, 0.1163, 0.6994], ["Ti", 0.8673, 0.8525, 0.8423], ["O", 0.5516, 0.1679, 0.7973], ["O", 0.8796, 0.048, 0.8456], ["N", 0.3384, 0.1665, 0.6523], ["O", 0.3568, 0.3869, 0.9159], ["Ti", 0.6682, 0.9433, 0.739], ["O", 0.474, 0.9711, 0.959], ["O", 0.858, 0.4685, 0.8329], ["O", 0.0432, 0.9738, 0.8602], ["Ti", 0.7863, 0.2682, 0.726], ["Ti", 0.8162, 0.3436, 0.8611], ["Ti", 0.1621, 0.1349, 0.9368], ["Al", 0.3847, 0.508, 0.7761], ["Ti", 0.1547, 0.4565, 0.7352], ["O", 0.4902, 0.2531, 0.7059], ["Ti", 0.8287, 0.4883, 0.6759], ["O", 0.1588, 0.5155, 0.9125], ["O", 0.6591, 0.5287, 0.9156], ["O", 0.6624, 0.3693, 0.6507], ["Ti", 0.3514, 0.0303, 0.9359], ["Ti", 0.0166, 0.1627, 0.8668], ["O", 0.8339, 0.8238, 0.6927], ["Al", 0.5465, 0.9027, 0.9303], ["O", 0.168, 0.821, 0.9599], ["O", 0.2708, 0.0774, 0.8109], ["N", 0.001, 0.9928, 0.6503], ["O", 0.2692, 0.3748, 0.8001], ["Al", 0.0104, 0.8406, 0.9386], ["O", 0.329, 0.1389, 0.7509], ["O", 0.2105, 0.5256, 0.698], ["N", 0.6335, 0.2079, 0.8582], ["Ti", 0.0195, 0.3224, 0.9386], ["O", 0.1664, 0.3027, 0.6485], ["O", 0.8123, 0.6802, 0.7495], ["Ti", 0.3646, 0.5238, 0.6776]]}, "definitions": "The barrier for holes is the channel's valence edge less the insulator's, and that for electrons is the insulator's conduction edge less the channel's. By our own rule, the glass's valence edge passes over one filled level for every 20 anions, which in oxides usually puts it 0.2 to 0.7 eV under the highest, and with nitrogen can put it further. Its conduction edge passes over up to as many empty levels that are spread over fewer than ten atoms.", "run_times": ["r²SCAN and HSE06 on the channel's crystal (4 atoms): 11 s on 16 vCPUs (Intel Xeon).", "melt, quench and vibrations of the glass with PET-MAD, 6 runs (110 atoms): 1,560 to 2,005 s each on 4 vCPUs (AMD EPYC).", "r²SCAN relaxation of the glass in the DFT code, 6 runs (110 atoms): 157 to 852 s each on 16 vCPUs (AMD EPYC).", "levels of the glass in the DFT code, once with HSE06 and twice with dielectric-dependent PBE0, 6 runs (110 atoms): 272 to 704 s each on 16 vCPUs (AMD EPYC, Intel Xeon).", "melt and quench of the insulator on the channel with PET-MAD, 10 runs (294 atoms): 1,050 to 2,943 s each on 16 vCPUs (AMD EPYC).", "r²SCAN relaxation of the stack in the DFT code, 10 runs (384 atoms): 366 to 888 s each on 16 vCPUs (AMD EPYC, Intel Xeon)."]}